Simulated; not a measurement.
{"what": "Decomposition of P(CH3)3 in the gas", "formula": "PC3H9", "about": "The first step by which one uncharged molecule falls into two, in the gas, which competes with atomic layer deposition. Routes of several steps, chains of radicals, reactions between molecules and those on surfaces weren't searched, and any of them can be far faster. The molecule is a precursor, a co-reactant or a possible by-product of a cycle that deposits a conductor, and may never have been made. Formulas show which atoms are joined, and no multiple bonds.", "method": {"program": "The DFT code, in Gaussian basis sets, with all electrons and scalar relativity (X2C), but for the values that are marked as in plane waves.", "search": "The learned potential OrbMol-v2 searched each species' shapes, conformers and spins. It also ranked the breaking of every bond outside a ring, and the usual eliminations, in which an atom or group moves through a ring of up to six to another that then leaves. It sought the saddles of up to six with low products. DFT followed the loss of each ligand from a metal, and what the potential found likeliest of the rest. Retro-ene steps, those that break two bonds of a ring, and most within one alkyl group weren't searched.", "structures": "The lowest few forms of each low spin, and the saddles, were relaxed in PBE0-D3(BJ), which also gave the harmonic vibrations. That used x2c-TZVPPall on C and H, and the energies' basis on other atoms.", "energies": "Single points on those structures, each with a search for lower electronic states, in x2c-TZVPPall (quadruple zeta from K on) with added diffuse functions, and with no counterpoise correction. Open shells are unrestricted, and so is a singlet where that lowers it. Each species has the spin that is lowest in ωB97M-V, which is the main method, and a saddle has the molecule's. ωB97M(2) is a double hybrid, which can fail badly for a partly filled d shell.", "CCSD(T)": "On restricted Hartree–Fock orbitals, in x2c-TZVPPall, plus MP2's change on going to x2c-QZVPPall with added diffuse functions. Hf to Hg instead have cc-pwCVTZ-PP and cc-pwCVQZ-PP, with core potentials. The valence is correlated, with any shells just under it. It isn't extrapolated to a complete basis.", "plane_waves": "Four functionals that are used on metals' surfaces are shown for comparison, and enter no rate. They are PAW single points on the same structures and spins, with 10 Å or more between periodic images, and cutoffs centred on 510 or 570 eV. RPBE has no dispersion, and optB88-vdW is close kin to rev-vdW-DF2, so their agreement shows little.", "thermal_terms": "An ideal gas of rigid rotors with unscaled harmonic vibrations, in one conformer. The entropy of modes under about 100 cm⁻¹ is damped by Grimme's formula. All the methods share these terms, and the spin–orbit shift.", "charges_and_bond_orders": "Intrinsic charges come from the DFT code's own form of intrinsic atomic orbitals, and bond orders are Wiberg–Mayer indices in similar orbitals.", "rates": "A channel with a saddle has transition-state theory's rate, with no tunnelling. One without is a rough ceiling, as no path was calculated: the equilibrium constant, times the rate at which its products would rejoin at every collision of hard spheres 5 Å across. That ceiling and kT/h cap every channel. A barrier to rejoining, a change of spin or the need to line up can make the real rate lower by powers of ten. Each is then slowed to 100 Pa of N2 by Lindemann and Hinshelwood's formula, with strong collisions and harmonic states. They're forward rates alone, and an error of 10 kJ/mol changes one 8-fold at 300 °C. The shared entropies' error can be tenfold too, and isn't in the spread."}, "check_against_measurements": "On 36 measured main-group bond enthalpies (nearly all to H, halogens or alkyls, and none of them to Ga or In), ωB97M-V is off by a mean of 10 kJ/mol (3.1%), and passes the marks that were set beforehand. Against 5 measured rates of silanes' and aluminium alkyls' eliminations at high pressure, the rates were off by a mean factor of 18.1 in ωB97M-V, 19.8 in PBE0-D3(BJ) and 86.0 in r²SCAN-D4. As free-energy barriers, in ωB97M-V, 8 differences between them of over 0.2 eV (0.68 on average) were 29% off, and 100% had the right sign. So ωB97M-V missed our pass mark (tenfold, with differences under 50% off and 85% right in sign). No transition metal's rate was checked, nor the slowing at low pressure.", "searched": {"starts_of_the_molecule": 16, "channels_ranked_by_the_learned_potential": 2, "saddles_sought": 0, "saddles_that_it_found": 0}, "channels": [{"reaction": "P(CH3)3 → P(CH3)2 + CH3", "how": "a covalent bond breaks", "products_less_the_molecule": {"enthalpy_at_298_K_kJ_per_mol": {"ωB97M-V": 313.6, "PBE0-D3(BJ)": 300.8, "r²SCAN-D4": 281.7, "ωB97M(2)": 315.4, "CCSD(T)": 305.5}, "agreement": "They agree on its sign, and span 34 kJ/mol, or 11% of ωB97M-V's.", "the_same_in_plane_waves": {"rev-vdW-DF2": 301.3, "r²SCAN+rVV10": 283.2, "optB88-vdW": 294.5, "RPBE": 268.9}, "PBE0-D3(BJ)_entropy_at_298_K_and_1_bar_J_per_mol_K": 173}, "ceiling_on_the_forward_rate_at_300_°C": {"log10_per_s_in_100_Pa_of_N2": {"ωB97M-V": -9.5, "PBE0-D3(BJ)": -8.4, "r²SCAN-D4": -6.6, "ωB97M(2)": -9.7, "CCSD(T)": -8.8}, "in_ωB97M-V": {"at_high_pressure": {"log10_per_s": -9.5, "Arrhenius_energy_kJ_per_mol": 312, "log10_of_the_prefactor_per_s": 18.9}, "log10_of_the_share_of_10_Pa_of_this_reactant_that_this_step_alone_would_split_at_equilibrium": -7.8}}}], "these_channels_together": {"conditions": "10 Pa of the vapour in 100 Pa of N2. In ωB97M-V at 300 °C the fastest is P(CH3)3 → P(CH3)2 + CH3, which has only a ceiling. It's for single molecules, with no oligomer counted.", "fastest_of_them_at_300_°C": "the same in every method", "log10_of_the_ceiling_on_the_forward_rate_per_s": {"100 °C": {"ωB97M-V": -24.8, "PBE0-D3(BJ)": -23.0, "r²SCAN-D4": -20.3, "ωB97M(2)": -25.0, "CCSD(T)": -23.6}, "200 °C": {"ωB97M-V": -15.5, "PBE0-D3(BJ)": -14.1, "r²SCAN-D4": -12.0, "ωB97M(2)": -15.7, "CCSD(T)": -14.6}, "300 °C": {"ωB97M-V": -9.5, "PBE0-D3(BJ)": -8.4, "r²SCAN-D4": -6.6, "ωB97M(2)": -9.7, "CCSD(T)": -8.8}, "400 °C": {"ωB97M-V": -5.3, "PBE0-D3(BJ)": -4.3, "r²SCAN-D4": -2.9, "ωB97M(2)": -5.5, "CCSD(T)": -4.7}}, "spread_across_methods_in_powers_of_ten": {"100 °C": 4.7, "200 °C": 3.7, "300 °C": 3.1, "400 °C": 2.6}, "°C_at_which_the_ceiling_on_the_forward_rate_reaches_0.01_per_s": {"ωB97M-V": 510, "PBE0-D3(BJ)": 475, "r²SCAN-D4": 430, "ωB97M(2)": 515, "CCSD(T)": 490}, "°C_at_which_P(CH3)3 → P(CH3)2 + CH3_alone_would_split_1%_of_10_Pa_of_its_reactant_at_equilibrium": {"ωB97M-V": 690, "PBE0-D3(BJ)": 650, "r²SCAN-D4": 590, "ωB97M(2)": 695, "CCSD(T)": 665}}, "species": [{"species": "P(CH3)3", "spin_in_ωB97M-V": "singlet", "in_PBE0-D3(BJ)": {"bond_lengths_Å": {"C–H": [1.09], "P–C": [1.84]}, "dipole_moment_D": 1.29, "highest_filled_level_eV": -6.33, "orbital_gap_eV": 6.17, "zero_point_energy_kJ_per_mol": 295.4, "entropy_at_298_K_J_per_mol_K": 315, "atoms_Å": "C 0.000 0.000 0.000; H 0.182 -0.137 1.067; H 0.184 1.046 -0.260; H 0.708 -0.629 -0.542; P -1.718 -0.521 -0.402; C -2.640 0.845 0.414; H -2.261 1.829 0.124; H -3.697 0.780 0.149; H -2.562 0.741 1.498; C -1.805 0.061 -2.144; H -1.487 1.103 -2.246; H -1.168 -0.566 -2.770; H -2.829 -0.035 -2.509"}}, {"species": "CH3", "spin_in_ωB97M-V": "doublet", "in_PBE0-D3(BJ)": {"bond_lengths_Å": {"C–H": [1.08]}, "atoms_Å": "C 0.000 0.000 0.000; H 0.208 0.568 0.894; H -0.318 -1.029 0.076; H 0.110 0.460 -0.970"}}, {"species": "P(CH3)2", "spin_in_ωB97M-V": "doublet", "in_PBE0-D3(BJ)": {"bond_lengths_Å": {"C–H": [1.09], "P–C": [1.84]}, "atoms_Å": "C 0.000 0.000 0.000; H -0.859 0.669 -0.103; H 0.723 0.481 0.665; H 0.460 -0.128 -0.980; P -0.518 -1.633 0.668; C -1.224 -1.054 2.265; H -1.601 -1.903 2.835; H -0.464 -0.543 2.863; H -2.047 -0.354 2.096"}}], "relaxed_again_in_plane_waves": {"method": "From the same search, relaxed in rev-vdW-DF2 with the spin held, and with vibrations by finite differences. Its entropy is harmonic, at 1 bar, with softer modes raised to 50 cm⁻¹.", "species": [{"species": "P(CH3)3", "in_rev-vdW-DF2": {"spin": "singlet", "entropy_at_298_K_J_per_mol_K": 317, "wavenumbers_cm⁻¹_(imaginary_as_negative)": "184 206 207 246 246 288 631 686 686 762 812 812 927 927 938 1262 1262 1285 1405 1411 1411 1421 1421 1431 2925 2927 2927 3008 3008 3008 3026 3026 3027"}}]}, "run_times": ["search over shapes, conformers and spins, with the learned potential OrbMol-v2, 3 runs (4 to 13 atoms): 15 to 33 s each on 4 vCPUs (AMD EPYC, Intel Xeon).", "rev-vdW-DF2 relaxations and vibrations in plane waves, in the DFT code (13 atoms): 656 s on 8 vCPUs (AMD EPYC).", "single points in four functionals in plane waves, in the DFT code, 4 runs (4 to 13 atoms): 64 to 134 s each on 8 vCPUs (AMD EPYC).", "PBE0-D3(BJ) relaxations and vibrations, in the DFT code, 3 runs (4 to 13 atoms): 8 to 40 s each on 4 vCPUs (AMD EPYC).", "single points in four functionals, with PBE0's charges and bond orders, in the DFT code, 3 runs (4 to 13 atoms): 8 to 49 s each on 4 vCPUs (AMD EPYC).", "survey of the ways to fall apart, with the learned potential OrbMol-v2 (13 atoms): 21 s on 4 vCPUs (Intel Xeon).", "CCSD(T) in a triple-zeta basis, and MP2 in a quadruple-zeta one, in the DFT code (13 atoms): 14 s on 16 vCPUs (AMD EPYC).", "CCSD(T) in a triple-zeta basis, and MP2 in a quadruple-zeta one, in the DFT code (4 atoms): 4 s on 4 vCPUs (AMD EPYC).", "CCSD(T) in a triple-zeta basis, and MP2 in a quadruple-zeta one, in the DFT code (9 atoms): 45 s on 8 vCPUs (AMD EPYC)."]}